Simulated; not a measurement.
{"formula": "Cu2NiF5", "space_group": "Cmcm", "property": "surface energy and work function", "of": {"face": "(0 1 0)", "termination": "2 F, with 2 Cu at 0.64 Å beneath it as cut"}, "method": {"name": "r²SCAN on a slab", "program": "dft", "known_error": "In our r²SCAN tests on four faces of Fe and Ni, work functions were 0.25 to 1.0 eV too low, and Fe's mean surface energy matched measurement; other magnets' are untested."}, "notes": ["The slab was started in the crystal's magnetic order, and no other was tried at the face.", "The surface stress is rough: in our test on one face of a metal, it went from 0.8 to 1.9 N/m with the mesh and the thickness.", "The moments are sizes, for each element's outermost atoms, however deep those lie. Each is within a sphere whose radius is about 0.4 of its atom's shortest bond, so a change in that bond at the face changes the value by that alone.", "The cut breaks 10.1 Cu–F (2.17 Å) bonds per nm², for the two new faces together.", "The slab's atoms weren't shaken in DFT, so any distortion that orders the orbitals at the face may have been missed. In our tests with a U on six faces whose ions have a choice of orbitals, shaking lowered two surface energies, by 12 and 23%.", "The slab is bare and stoichiometric. A learned potential (PET-OMat) chose its cut and starting positions, from which r²SCAN relaxed it. A reconstruction may have been missed, and no other thickness was tried.", "The remaining notes are on the crystal's structure and ground state.", "Without a U, r²SCAN can turn an insulating oxide or halide with moments into a metal.", "r²SCAN can give a metal moments that are too large, or that the real one lacks, and can choose the wrong order."], "caution": "Some of these results are doubtful; see the notes after them.", "values": {"surface_energy_J_per_m2": 0.29, "work_function_eV": 5.78, "tensile_surface_stress_averaged_over_directions_N_per_m": 0.0, "outer_atoms_move_out_from_slab_middle_A": {"F": -0.05}, "moment_within_spheres_of_topmost_atoms_μB": {"Cu": 0.41, "Ni": 1.68}, "their_moment_within_spheres_in_the_crystal_μB": {"Cu": 0.43, "Ni": 1.69}}, "structure": {"cell": {"a": 3.984, "b": 10.268, "c": 9.987}, "sites": [["Cu", "8f", 0, 0.1353, 0.0776], ["Ni", "4c", 0, 0.7951, 0.25], ["F", "4c", 0, 0.2517, 0.25], ["F", "8f", 0, 0.0734, 0.6107], ["F", "8f", 0, 0.3384, 0.5982]], "relaxed_in": "r²SCAN", "starting_structure": "a calculated one from the Alexandria database", "slab": {"atoms": 32, "thickness_A": 10.3, "surface_cell": {"a": 3.98, "b": 9.99, "gamma": 90.0}}}, "ground_state": {"method": "r²SCAN", "program": "dft", "energy_above_hull_meV_per_atom": 122, "magnetic_order": "antiferromagnetic", "kind_of_order_is_decided_in_this_method": false}, "notes_on_the_results": {"notes": ["The atoms of so soft a crystal can stay where the learned potential left them, with forces under the limit, so the outer atoms' moves are unsure.", "In r²SCAN+U (U = 2.4 eV on Ni) the crystal is a metal. Here it's relaxed and cut without the U, which our slabs keep only for closed shells, or for magnets with a clear gap. The slab's d or f electrons may still have settled in other orbitals than the crystal's, which isn't checked directly.", "The remaining notes are on the crystal's structure and ground state.", "The magnetic order is undecided, since the lowest states are too close to rank with confidence."]}, "run_times": {"this_property": ["The learned potential PET-OMat, first guess at the structure, which DFT may not use (16 atoms): 8 s on 4 vCPUs (AMD EPYC).", "The learned potential PET-OMat, screening and relaxations of candidate slabs, 3 runs (at most 96 atoms): from 62 s (1 face) to 13 min (14 faces) on 16 vCPUs (AMD EPYC), summing to 15 min.", "r²SCAN relaxation in a fixed cell, 3 runs (spin-polarised, cell with vacuum): from 87 s (32 atoms, 40 k-points, 4 steps) to 5.0 min (96 atoms, 16 k-points, 4 steps) on 16 vCPUs (AMD EPYC), summing to 8.9 min.", "r²SCAN single point, 6 runs (spin-polarised): from 90 s (32 atoms, 84 k-points, cell with vacuum) to 7.1 min (96 atoms, 36 k-points, cell with vacuum) on 16 vCPUs, summing to 23 min.", "Together these used 12 vCPU-hours.", "These runs were for 3 cuts of its faces together."]}}